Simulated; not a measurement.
{"formula": "ScMg2Au2", "space_group": "Pmmn", "property": "Mössbauer parameters", "of": {"nucleus": "197Au"}, "method": {"name": "r²SCAN", "program": "dft", "known_error": "Those of linear gold(I) were 11 to 38% too small, and those of square-planar gold(III) up to 1.9 mm/s off, most of all where the measured one is near zero."}, "notes": ["Spin–orbit coupling is left out, which can move the gradients at and beside Au. In our tests it moved some heavy elements' by next to nothing, and Bi's in Bi₂Se₃ by over half.", "Where the asymmetry is near 1, the signs and Vzz's axis say little.", "The line was fitted to shifts from −1.47 to +2.45 mm/s, so one outside that range may be further off."], "caution": "Some of these results are doubtful; see the notes after them.", "values": {"sites": {"Au1": {"isomer_shift_mm_per_s": null, "quadrupole_splitting_mm_per_s": -0.81, "Vzz_1e21_V_per_m2": -6.69, "asymmetry": 0.94, "Vzz_axis": "along c"}, "Au2": {"isomer_shift_mm_per_s": null, "quadrupole_splitting_mm_per_s": -0.45, "Vzz_1e21_V_per_m2": -3.94, "asymmetry": 0.69, "Vzz_axis": "along b"}}}, "structure": {"origin_choice": 2, "cell": {"a": 4.584, "b": 4.615, "c": 9.845}, "sites": [["Sc", "2a", 0.25, 0.25, 0.173], ["Mg", "2a", 0.25, 0.25, 0.5079], ["Mg", "2a", 0.25, 0.25, 0.8266], ["Au", "2b", 0.25, 0.75, 0.0097], ["Au", "2b", 0.25, 0.75, 0.6643]], "relaxed_in": "r²SCAN", "starting_structure": "a calculated one from the Alexandria database"}, "ground_state": {"method": "r²SCAN", "program": "dft", "energy_above_hull_meV_per_atom": 84, "magnetic_order": "none"}, "notes_on_the_results": {"notes": ["The parameters are for atoms at rest. Velocities are for the γ ray of 77.3 keV. The splitting has the sign of eQVzz, for the ground level's tabulated quadrupole moment Q of +547 mb (Stone, IAEA, INDC(NDS)-0833, 2021). A site's number counts its element's sites in the structure's order.", "At Au1 the isomer shift comes out as +5.70 mm/s.", "At Au2 the isomer shift comes out as +6.68 mm/s.", "At Au2, a coarser mesh of k-points changes the quadrupole splitting by 0.03 mm/s.", "By Löwdin's projections in the DFT code, Au1's d orbitals hold 9.69 electrons, and dxy + dx²−y² − (dxz + dyz)/2 − dz² is +0.01, with z along the axis of Vzz; Au2's d orbitals hold 9.76 electrons, and dxy + dx²−y² − (dxz + dyz)/2 − dz² is −0.03, with z along the axis of Vzz. These counts move charge from anions to cations, so they compare only between sites with like neighbours, and to about 0.03 electron. A positive imbalance makes Vzz more positive, but uneven p orbitals, which aren't counted, often outweigh it.", "The isomer shift is against a source in Pt, from the density at the nucleus by a straight line that is fitted to the measured shifts of 12 sites. It misses those by nearly a fifth of their range, so the shift isn't given as a value."]}, "run_times": {"this_property": ["r²SCAN single point with electric field gradients (10 atoms, 1,890 k-points): 2.2 min on 4 vCPUs (Intel Xeon).", "r²SCAN single point with electric field gradients on a coarser k-mesh as a check (10 atoms, 896 k-points): 47 s on 4 vCPUs (Intel Xeon).", "r²SCAN single point (10 atoms, 448 k-points): 45 s on 4 vCPUs (Intel Xeon).", "Together these used 15 vCPU-minutes."]}}